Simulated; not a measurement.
{"formula": "HgBeS2", "space_group": "I-42d", "property": "point defect", "of": {"defect": "Li on Be's site"}, "method": {"name": "HSE06 supercell at one k-point, with the atoms held where r²SCAN left them after a search in PBEsol, and corrected for its size", "program": "VASP 6.6.1, with our DFT code for the band gap and the permittivities, and pydefect 0.10.1 for the correction"}, "notes": ["Charges from +3 to −1 were calculated, in a supercell of 48 atoms whose images lie 10.1 Å apart. There, at one mean-value k-point, away from Γ, VASP relaxed 18 defect structures with PBEsol, and then, with r²SCAN, the best at each charge that the defect held. A relaxation stops, often at its first step in the second functional, once it is predicted to gain under 4 meV more in the first or 8 meV in the second, and that gain is counted. One that runs out of steps may have up to 50 meV left. The size correction (after Kumagai and Oba) uses a static permittivity of 12.8 to 19.1 by axis.", "This Li has no valence electron left to give once the defect's charge is −1, so at +3 the further holes are on the host's atoms. Only the nearest neighbours are listed, so longer bonds may be left out.", "The remaining notes are on the crystal's structure and ground state.", "The gap in r²SCAN is typically 20 to 30% too narrow, by our tests."], "caution": "Some of these results are doubtful; see the notes after them.", "values": {"host_band_gap_eV": 2.5, "stable_charges": [3, -1], "further_charges_may_be_stable": true, "transition_levels": [{"charges": "+3/-1", "above_valence_band_eV": 0.38, "below_conduction_band_eV": 2.11}]}, "structure": {"cell": {"a": 5.481, "c": 10.228}, "sites": [["Hg", "4a", 0, 0, 0], ["Be", "4b", 0, 0, 0.5], ["S", "8d", 0.3182, 0.25, 0.125]], "relaxed_in": "r²SCAN", "starting_structure": "a calculated one from the Alexandria database"}, "ground_state": {"method": "r²SCAN", "program": "our DFT code", "energy_above_hull_meV_per_atom": 45, "magnetic_order": "none"}, "notes_on_the_results": {"notes": ["VASP then ran HSE06 on five of the defect's structures and on the perfect cell, with the atoms held. Those are the states that were stable in r²SCAN or might become so, and the hybrid hasn't tested any other charge. The valence-band top is the perfect cell's highest level, moved by r²SCAN's step from its k-point to the true top, and the gap of 2.5 eV is HSE06's by our DFT code. These values leave out spin–orbit coupling, which hardly changes the ground state's gap.", "As the Fermi level rises through the gap, the defect's charge goes from +3 to −1. (+3/−1) lies 0.38 eV above the valence-band top and 2.11 eV below the conduction-band bottom. It takes more than one electron at once (negative U), and there the charge +2 lies 0.51 eV higher, +1 lies 0.07 eV higher and 0 lies 0.18 eV higher.", "Counting from the valence-band top, the study from r²SCAN's energies, in the same gap, has (+3/−1) at 0.35 eV.", "At a charge of −1, it has 4 S at 2.30 Å, where Be had 4 S at 2.12 Å. At a charge of +3, it has 4 S at 2.32 to 2.77 Å, 1 Be at 2.68 Å and 1 Hg at 2.80 Å, where Be had 4 S at 2.12 Å (of which 1 S is now 2.85 Å away), and lies 1.9 Å off the site, and one S atom has moved 1.5 Å towards the defect's site, and two S have formed a bond of 2.09 Å.", "HSE06 often makes so wide a gap too narrow, by a few tenths of an eV or, in the widest, by over 2 eV, so levels may lie further from one edge or both than is given, and one just inside the true gap may be missed."], "on_the_method": {"known_error": "Only two deep acceptors' levels were checked, which were 0.06 and 0.13 eV deeper than measured."}}, "run_times": {"this_property": ["Our DFT code, r²SCAN single point (8 atoms, 75 k-points): 5 s on 4 vCPUs (Intel Xeon).", "Our DFT code, HSE06 single point with band energies (8 atoms, 75 k-points, bands at 1 k-point): 31 s on 16 vCPUs (Intel Xeon).", "Our DFT code, r²SCAN single point with band energies (8 atoms, 147 k-points, bands at 4 k-points): 4 s on 4 vCPUs (AMD EPYC 9R45).", "Our DFT code, r²SCAN DFPT Γ-point phonons, permittivity and Born charges with their ground state (8 atoms, 5×5×5 k-mesh, further k-points of its own for the field's response): 23 s on 16 vCPUs (AMD EPYC).", "Our DFT code, r²SCAN DFPT Γ-point phonons with their ground state (8 atoms, 432 k-points): 28 s on 16 vCPUs (AMD EPYC).", "pydefect, finite-size charge corrections, 23 runs: 1 to 4 s each on 4 vCPUs, summing to 48 s.", "Its runs, timed or not, include those on the perfect crystal, and the semilocal search for the defect's structures."]}}